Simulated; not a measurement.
{"material": "amorphous Al₄₀Ta₃₅Hf₂₅ oxide", "family": "amorphous high-κ oxides", "design": {"base": "Al", "second": "Hf", "second_percent": 25, "third": "Ta", "third_percent": 35, "fourth": null, "fourth_percent": 0, "nitrogen": 0}, "nominal_atomic_percent": {"Al": 13.45, "Hf": 8.4, "O": 66.39, "Ta": 11.76}, "method": "One cell of this glass, which learned potentials quenched from the melt and DFT then relaxed. One cell's values scatter about the glass's. Springs kept the hot anions from pairing. So fast a quench leaves more disorder than a real glass has, and the composition may really crystallise or unmix. VASP then calculated the cells in r²SCAN+rVV10 at one k-point, without spin. A cell counts as relaxed if no force is over 0.15 eV/Å. A learned potential proposes how the ions follow a strain or a field, and directions in which it slides are pinned. That can leave one cell's modulus a fifth too high. The moduli are Voigt's averages, an upper bound. Neighbours are counted within 1.32 times the cation's usual distance to its three nearest anions, and their means are over the cations. The mean bond length averages each kind of bond's median. The formation energy is from the elements' crystals and molecules, whose runs had their own cutoff and k-meshes, with no correction. The electrons' responses are plain r²SCAN's. The spectrum is of independent electrons on a finer mesh, with the empty bands raised by HSE06's shift. Tauc's line is fitted where α is 30,000 to 200,000 per cm, and no gap is given where it ends well below the cells' lowest transitions. The index is at 633 nm, from ε∞ in a finite field, with that spectrum's dispersion.", "check_against_measurements": {"summary": "Against measurements on dense films and bulk glasses of oxides and oxynitrides, this method's mean error, and its root-mean-square error in a change, were: density 1% low and 5% (45 cases); Young's modulus 18% low and 21% (29 cases); index 1% high and 3% (34 cases); dielectric constant κ 3% low and 37% (76 cases); Tauc gap 13% low and 23% (31 cases, and 1 with no value). Over amorphous materials of all sorts, they were 1% high and 2% for 50 bond lengths, and 1% high and 13% for 53 coordination numbers. No formation energy or thermal conductivity was compared.", "properties": {"density": {"bar": "met", "least_change_taken_as_resolved": "12%"}, "Young's modulus": {"bar": "missed, with an error in a change of 21% (23% among films), against a bar of 11% and 64% for predicting no change", "least_change_taken_as_resolved": "26%"}, "refractive index": {"bar": "missed, with an error in a change of 4.1% among films, against a bar of 3.5% and 19% for predicting no change", "least_change_taken_as_resolved": "7%"}, "dielectric constant κ": {"bar": "missed, with an error in a change of 37% (45% among films), against a bar of 15% and 90% for predicting no change", "least_change_taken_as_resolved": "57%"}, "Tauc gap": {"bar": "missed, with an error in a change of 23%, against a bar of 9% and 39% for predicting no change", "least_change_taken_as_resolved": "26%"}, "mean bond length": {"bar": "missed, with an error in a change of 2.7% among films, against a bar of 2% and 22% for predicting no change", "least_change_taken_as_resolved": "4%"}, "mean coordination number": {"bar": "missed, with an error in a change of 13% (15% among films), against a bar of 10% and 69% for predicting no change", "least_change_taken_as_resolved": "17%"}}}, "atoms_in_the_cell": {"Al": 14, "Hf": 8, "O": 67, "Ta": 12}, "density_g_per_cm3": 6.56, "youngs_modulus_gpa": 119.167, "mean_coordination": 5.235, "mean_bond_length_angstrom": 1.945, "formation_energy_ev_per_atom": -3.242, "static_dielectric_constant": 12.504, "refractive_index": 1.937, "tauc_gap_ev": 5.157, "bulk_modulus_gpa": 86.167, "shear_modulus_gpa": 46.935, "electronic_dielectric_constant": 3.64, "hse06_gap_between_levels_at_gamma_ev": 4.853, "failures": [], "structure_from_the_learned_potential": {"cubic_cell_side_angstrom": 10.941, "positions_angstrom": {"Al": [[5.266, 8.259, 4.223], [5.878, 4.271, 8.849], [3.674, 10.791, 5.244], [8.215, 1.817, 2.61], [2.869, 2.438, 1.154], [1.938, 10.097, 0.487], [5.484, 7.091, 7.426], [5.997, 2.429, 0.342], [4.109, 8.662, 9.615], [2.657, 7.674, 2.659], [2.84, 6.282, 8.053], [8.675, 0.46, 8.127], [0.142, 7.71, 7.99], [8.206, 8.54, 8.638]], "Hf": [[8.731, 5.738, 7.56], [4.142, 0.02, 2.326], [7.038, 5.281, 2.776], [0.818, 9.125, 5.29], [0.838, 5.71, 5.127], [10.091, 10.189, 2.622], [10.874, 3.091, 7.209], [4.106, 5.705, 4.981]], "O": [[5.361, 10.002, 1.069], [8.433, 5.604, 1.001], [8.456, 0.569, 3.933], [2.623, 0.703, 0.99], [2.743, 9.247, 1.825], [4.085, 7.085, 3.504], [5.167, 5.311, 7.523], [3.197, 1.143, 4.152], [1.184, 6.481, 8.722], [4.125, 3.512, 5.392], [5.217, 9.788, 8.814], [2.649, 6.41, 1.359], [6.601, 7.445, 3.347], [2.598, 9.535, 9.896], [5.38, 5.277, 1.687], [5.198, 3.951, 10.425], [7.696, 3.131, 10.93], [8.81, 0.554, 10.025], [1.393, 3.508, 8.508], [9.407, 1.966, 7.722], [1.955, 2.802, 2.603], [4.165, 9.629, 3.999], [3.09, 5.378, 9.547], [6.005, 4.969, 4.563], [0.202, 10.401, 0.801], [7.584, 4.406, 6.654], [7.072, 1.259, 1.375], [0.928, 1.217, 6.998], [1.568, 7.677, 4.125], [6.938, 2.252, 5.235], [0.676, 10.462, 3.844], [0.187, 7.353, 6.235], [8.366, 6.916, 5.921], [2.424, 10.071, 6.193], [9.687, 8.979, 4.358], [7.114, 0.475, 7.28], [5.681, 2.781, 7.837], [8.767, 6.426, 3.297], [7.52, 9.181, 10.102], [5.775, 0.523, 3.575], [7.853, 3.504, 2.847], [6.84, 9.288, 4.994], [10.042, 4.584, 8.828], [5.075, 7.399, 5.769], [0.816, 0.726, 9.64], [7.062, 7.358, 8.016], [0.178, 5.494, 3.202], [1.021, 3.359, 5.373], [2.569, 5.866, 6.372], [9.761, 1.245, 1.819], [8.21, 9.765, 1.773], [0.749, 9.32, 7.764], [3.465, 0.826, 8.25], [10.289, 4.904, 6.332], [5.999, 1.091, 10.012], [10.799, 5.528, 0.208], [4.666, 7.303, 10.678], [4.584, 2.128, 1.462], [10.47, 3.02, 10.741], [9.532, 7.328, 8.688], [5.051, 0.337, 6.166], [10.549, 8.112, 1.917], [7.554, 4.966, 9.183], [2.553, 4.942, 3.986], [3.942, 7.627, 8.175], [9.04, 9.77, 7.758], [2.314, 3.816, 0.231]], "Ta": [[6.836, 0.323, 5.026], [8.163, 7.899, 4.459], [1.75, 0.003, 8.07], [2.512, 2.977, 4.328], [5.385, 0.6, 8.236], [10.356, 1.118, 10.875], [7.089, 10.429, 0.467], [4.069, 5.677, 0.38], [8.906, 4.388, 10.496], [6.058, 3.583, 6.066], [10.167, 6.339, 1.892], [1.198, 4.699, 9.899]]}}, "structure_relaxed_by_dft": {"cubic_cell_side_angstrom": 10.852, "positions_angstrom": {"Al": [[5.228, 8.204, 4.153], [5.816, 4.286, 8.739], [3.666, 10.747, 5.198], [8.172, 1.832, 2.634], [2.853, 2.428, 1.113], [1.915, 10.029, 0.472], [5.398, 7.1, 7.354], [5.984, 2.43, 0.369], [4.031, 8.577, 9.514], [2.584, 7.63, 2.611], [2.98, 6.082, 7.91], [8.585, 0.434, 8.153], [0.17, 7.559, 7.919], [8.143, 8.422, 8.623]], "Hf": [[8.642, 5.684, 7.446], [4.129, 0.064, 2.304], [6.997, 5.282, 2.736], [0.833, 9.011, 5.301], [0.786, 5.61, 5.046], [10.075, 10.184, 2.692], [10.763, 3.02, 7.144], [4.066, 5.651, 4.858]], "O": [[5.359, 9.888, 1.11], [8.377, 5.609, 0.993], [8.472, 0.571, 3.934], [2.676, 0.706, 0.866], [2.716, 9.211, 1.817], [4.039, 7.056, 3.417], [4.88, 5.354, 7.557], [3.185, 1.128, 4.057], [1.237, 6.323, 8.572], [4.052, 3.442, 5.313], [5.172, 9.704, 8.759], [2.544, 6.388, 1.319], [6.558, 7.396, 3.282], [2.516, 9.45, 9.78], [5.313, 5.209, 1.698], [5.194, 3.921, 10.342], [7.7, 3.097, 0.021], [8.679, 0.503, 10.036], [1.417, 3.425, 8.398], [9.295, 1.956, 7.79], [1.808, 2.667, 2.505], [4.173, 9.591, 3.972], [3.092, 5.296, 9.473], [5.944, 4.878, 4.491], [0.208, 10.377, 0.83], [7.22, 4.524, 6.732], [7.043, 1.232, 1.405], [0.854, 1.151, 6.883], [1.556, 7.562, 4.111], [7.099, 2.277, 5.25], [0.776, 10.392, 3.871], [0.126, 7.209, 6.171], [8.263, 6.884, 5.841], [2.472, 9.981, 6.173], [9.669, 8.967, 4.414], [7.053, 0.46, 7.263], [5.57, 2.768, 7.775], [8.75, 6.426, 3.262], [7.495, 8.997, 10.127], [5.782, 0.598, 3.578], [7.814, 3.512, 2.847], [6.773, 9.239, 4.957], [9.977, 4.524, 8.706], [5.037, 7.32, 5.678], [0.727, 0.684, 9.512], [6.978, 7.303, 7.95], [0.181, 5.373, 3.108], [0.971, 3.314, 5.299], [2.521, 5.747, 6.238], [9.712, 1.294, 1.842], [8.18, 9.607, 1.907], [0.741, 9.173, 7.631], [3.4, 0.846, 8.199], [10.089, 4.777, 6.2], [5.931, 1.111, 9.957], [10.703, 5.542, 0.133], [4.596, 7.233, 10.569], [4.563, 2.148, 1.509], [10.478, 3.04, 10.629], [9.465, 7.208, 8.633], [5.018, 0.494, 6.106], [10.579, 8.099, 1.961], [7.488, 4.968, 9.141], [2.54, 4.847, 3.829], [3.83, 7.622, 8.044], [8.968, 9.67, 7.769], [2.361, 3.863, 0.274]], "Ta": [[6.831, 0.346, 5.032], [8.125, 7.894, 4.388], [1.722, 10.818, 7.984], [2.425, 2.932, 4.205], [5.32, 0.625, 8.208], [10.257, 1.147, 10.807], [7.107, 10.284, 0.559], [3.991, 5.608, 0.392], [8.857, 4.395, 10.391], [5.937, 3.458, 5.961], [10.129, 6.334, 1.847], [1.192, 4.647, 9.772]]}}, "run_times": ["melt and quench on the learned potential PET-MAD-S 1.6 (with VASP's single points, to correct its pressure), 6 runs (96 to 104 atoms): 4,913 to 7,340 s each on 4 vCPUs (AMD EPYC).", "r²SCAN+rVV10 relaxation in VASP, 6 runs (96 to 104 atoms): 397 to 1,496 s each on 16 vCPUs (AMD EPYC, Intel Xeon).", "r²SCAN response to a field in VASP, 4 runs (98 to 104 atoms): 1,043 to 2,300 s each on 16 vCPUs (AMD EPYC, Intel Xeon).", "r²SCAN+rVV10 force constants in VASP, 4 runs (98 to 104 atoms): 430 to 864 s each on 16 vCPUs (AMD EPYC, Intel Xeon).", "r²SCAN+rVV10 elastic constants in VASP, 6 runs (96 to 104 atoms): 739 to 1,585 s each on 16 vCPUs (AMD EPYC, Intel Xeon).", "HSE06 levels in VASP, 4 runs (98 to 104 atoms): 124 to 201 s each on 16 vCPUs (AMD EPYC, Intel Xeon).", "r²SCAN optical spectrum in VASP, 4 runs (98 to 104 atoms): 492 to 1,005 s each on 16 vCPUs (AMD EPYC, Intel Xeon)."]}